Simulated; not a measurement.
{"material": "amorphous SiO₂/largely crystalline HfO₂ with an oxide layer of 50% Be and 50% Mg, at 10.9×10¹⁴ cations/cm²", "family": "thinner and thicker dipole layers between amorphous silica and largely crystalline hafnia", "design": {"dopant": "Be", "codopant": "Mg", "share": 50, "cations": 12}, "added_cations_1e14_per_cm2": {"Be": 5.44, "Mg": 5.44}, "method": "Learned potentials made this structure. NEP89 quenched the two films, and PET-MAD relaxed them, and then, with every mass set to 25 u, melted the middle of the stack at 5000 K, held it at 3200 K for 4.5 ps, cooled it to 1400 K in 9 ps and then to 100 K, and relaxed it. r²SCAN at 500 eV (PAW, Γ point, dipole correction) then relaxed it for up to 12 steps, towards 0.12 eV/Å. Atoms tagged 0 stayed where the potentials put them, and those tagged 2 moved as one body. The undoped stacks' and crystalline oxides' values were calculated beforehand in the DFT code, with the same PAW files. A threshold shift is the vacuum step of a blank, which is the same stack with a layer of HfO₂, less this stack's. The blank's layer has as many cations as this one. What HSE06 adds to the blank is taken from a blank with eight. No cell was tested for whether bonds still join the silica to the hafnia.", "check_against_measurements": "At this dose the method failed its check. With La, Al and Y, mean shifts from the blank were 0.37 V off, where predicting no shift gives 0.29, though the three came out in the measured order. From the stack with no layer, which wasn't the check's zero, they were 0.20 V off. The measured values were interpolated or scaled from other doses, and the other elements and quantities are unchecked at this one. No measured shift was compared for Be. Measured with Mg alone, in other stacks: −0.2 V (Ritzenthaler et al., ICICDT 2015) and −0.5 V (Sato et al., VLSI Symposium 2008), both at unknown doses.", "limits": "There is no silicon channel, gate metal or fixed charge, and the layer was put at the interface by hand. The potentials have no explicit long-range electrostatics. PET-MAD's energies favour large dipoles more than r²SCAN's do, so it probably exaggerates differences between layers. The slab's free faces can set its gap. The melt's height is fixed by an assumed volume for each oxide, which the added thickness mostly repeats.", "note": "This is one small glass. Its step scatters from glass to glass by 0.6 to 1.2 V, depending on the layer, so only the mean of many is a prediction. A state's shares are as the DFT code divides it among the atoms, and another division would give other shares.", "zero_of_the_shifts": "The blank only adds HfO₂ to HfO₂, which should shift nothing, yet its vacuum step lies 0.41 ± 0.05 V from that of the stack with no layer, for an unknown cause. So the zero of these shifts is unsure by about that much, and those from the blank were mostly more negative than the measured ones. This layer's mean shift is negative from the blank and positive from the stack with no layer, so the calculation doesn't show which way it moves a threshold.", "threshold_shift_of_all_cells_V": {"mean": -0.399, "standard_error": 0.084, "cells": 128, "mean_from_the_stack_with_no_layer": 0.011}, "r2SCAN": {"vacuum_step_hafnia_less_silica_eV": -1.296, "slab_gap_eV": 4.224, "highest_filled_state_shares": {"O": 0.93, "Si": 0.0, "Hf": 0.06, "Be": 0.0, "Mg": 0.0}, "lowest_empty_state_shares": {"O": 0.39, "Si": 0.0, "Hf": 0.61, "Be": 0.0, "Mg": 0.0}, "threshold_shift_V": -0.696, "largest_force_left_eV_per_angstrom": 0.118, "dopants": {"Be": {"effective_coordination_number": 3.29, "oxygen_bond_angstrom": 1.586, "share_of_its_oxygens_on_Si": 0.39, "share_of_its_oxygens_on_Hf": 0.78}, "Mg": {"effective_coordination_number": 4.26, "oxygen_bond_angstrom": 2.006, "share_of_its_oxygens_on_Si": 0.57, "share_of_its_oxygens_on_Hf": 0.52}}, "Si_O_Si_bridges": 40, "oxygens_on_one_Si": 16, "O_O_bonds": 0}, "structure_from_the_learned_potentials": {"cell_angstrom": [10.5, 10.5, 29.0], "elements": "O O Si O Si Si Si O O O O Si O O O O O O O Si O Si O Si O Si Si O O Si O Si O O O O O Si O O Si O Si Si O O Si O O O O Si Si O O O Si O Si O O O O O O O O Si O Si Si O Hf O O Hf O Hf O O Hf O Hf O O O O O Hf Hf O O Hf O O O O Hf O O Hf O O O O O O O Hf Hf O O O O Hf O Hf O Hf Hf O O Hf Hf Hf O O Hf O O Hf O Hf O O O O Hf O Hf O O O O Be O O Be O O O O Mg O Be O Mg Be Be O Mg Mg Mg Be Mg O O O", "tags": "011100011011011010010101011011011011110001000101111110110001100010011101221111111222212112211211212112111122122121222221122211212222211122112121111111111111111111111111", "positions_angstrom": [[1.367, 3.552, 9.205], [9.706, 3.028, 10.671], [6.888, 4.837, 9.706], [6.473, 1.919, 14.577], [2.68, 0.043, 7.41], [1.785, 3.06, 7.709], [7.221, 2.867, 6.094], [2.518, 7.483, 12.897], [0.903, 1.204, 10.194], [1.906, 1.447, 7.642], [3.554, 8.8, 15.118], [3.47, 6.84, 11.784], [5.672, 4.278, 8.797], [6.715, 8.907, 14.269], [4.75, 6.47, 12.872], [3.459, 10.0, 8.756], [0.64, 0.639, 16.388], [0.466, 3.497, 6.784], [2.461, 7.602, 8.736], [9.701, 1.156, 15.682], [6.526, 1.433, 5.693], [10.254, 9.629, 13.575], [8.234, 2.994, 7.446], [6.982, 10.183, 10.707], [9.153, 5.465, 6.716], [6.172, 5.777, 12.495], [8.298, 2.532, 11.255], [6.089, 9.77, 6.927], [5.393, 10.423, 10.937], [4.038, 0.647, 11.523], [8.081, 5.749, 9.034], [1.042, 10.215, 10.745], [1.166, 4.624, 14.143], [5.876, 3.805, 6.307], [8.34, 0.787, 16.566], [7.435, 8.973, 11.693], [6.232, 5.737, 10.89], [0.762, 2.762, 10.497], [10.291, 7.312, 8.029], [7.688, 7.738, 7.504], [4.943, 3.433, 7.617], [0.1, 9.963, 12.018], [8.811, 6.591, 7.837], [9.366, 3.856, 6.564], [3.839, 0.305, 6.262], [3.941, 8.075, 10.831], [5.399, 0.698, 6.659], [1.482, 3.218, 11.895], [7.291, 3.495, 10.486], [7.375, 6.669, 13.077], [3.127, 5.535, 10.992], [7.676, 8.273, 13.139], [7.253, 3.255, 13.984], [5.242, 8.067, 8.717], [7.885, 0.994, 11.027], [3.517, 3.531, 13.372], [3.756, 8.474, 9.288], [8.5, 3.417, 5.174], [6.584, 8.789, 8.094], [1.7, 6.685, 15.702], [9.223, 8.384, 13.563], [1.533, 9.385, 7.113], [3.312, 3.668, 7.407], [7.314, 9.8, 9.143], [3.877, 2.031, 10.804], [0.505, 9.265, 9.506], [5.182, 1.82, 7.849], [0.84, 5.315, 15.589], [8.308, 2.837, 12.851], [1.896, 3.349, 13.49], [1.046, 8.33, 8.292], [2.593, 10.187, 11.381], [8.409, 9.752, 22.291], [4.911, 0.688, 23.819], [5.181, 4.168, 20.222], [3.391, 2.975, 19.772], [3.037, 9.465, 17.952], [5.408, 8.782, 15.725], [9.493, 0.381, 14.266], [4.737, 9.563, 20.05], [1.267, 0.067, 18.47], [10.157, 5.62, 22.01], [1.405, 4.501, 22.295], [3.159, 0.364, 22.007], [3.158, 5.612, 22.001], [1.376, 9.546, 20.176], [10.159, 0.37, 21.999], [3.449, 6.792, 18.048], [1.905, 5.494, 18.448], [6.659, 7.088, 23.392], [1.407, 0.686, 23.82], [10.428, 1.471, 18.804], [4.279, 2.082, 14.763], [1.404, 3.129, 23.77], [5.359, 2.509, 18.112], [3.449, 4.198, 18.241], [4.904, 3.13, 23.774], [10.166, 7.883, 19.581], [3.157, 3.086, 21.813], [5.851, 5.315, 17.734], [6.438, 2.336, 19.876], [8.406, 5.94, 23.826], [1.857, 2.002, 14.365], [10.336, 6.109, 18.52], [0.167, 8.884, 17.916], [1.611, 7.019, 19.895], [10.158, 8.343, 21.813], [6.658, 8.341, 21.809], [6.63, 8.747, 19.564], [10.159, 7.09, 23.398], [4.908, 5.939, 23.815], [7.968, 7.125, 19.347], [10.159, 3.094, 21.812], [8.161, 4.437, 20.204], [3.159, 7.085, 23.388], [3.158, 8.338, 21.805], [10.16, 1.837, 23.393], [6.66, 0.369, 22.002], [6.659, 1.835, 23.397], [6.587, 5.665, 19.572], [8.589, 9.456, 20.022], [8.41, 0.687, 23.819], [1.408, 9.752, 22.291], [3.159, 1.835, 23.398], [3.324, 8.111, 19.614], [3.291, 1.234, 16.261], [8.408, 8.382, 23.765], [4.582, 0.494, 18.213], [4.908, 8.38, 23.763], [8.41, 3.128, 23.767], [4.908, 4.497, 22.295], [6.659, 5.616, 22.003], [8.409, 4.504, 22.297], [9.053, 3.934, 17.739], [6.589, 0.256, 18.848], [5.239, 7.077, 19.98], [1.41, 8.38, 23.764], [4.91, 9.751, 22.291], [4.745, 1.506, 20.328], [9.788, 3.232, 19.508], [1.41, 5.939, 23.821], [9.737, 5.464, 15.888], [6.653, 3.09, 21.816], [2.752, 1.398, 18.801], [9.63, 5.332, 17.453], [5.631, 0.251, 16.315], [4.096, 0.59, 13.172], [9.042, 3.886, 16.051], [1.419, 4.041, 19.967], [7.664, 4.108, 15.282], [5.031, 6.72, 15.748], [8.35, 1.903, 19.926], [3.543, 3.768, 11.351], [5.781, 8.252, 17.679], [6.928, 0.982, 15.862], [1.088, 9.349, 14.388], [6.073, 5.098, 15.741], [4.746, 3.825, 17.423], [4.928, 6.701, 17.4], [4.724, 3.694, 15.849], [3.376, 6.81, 14.582], [2.768, 9.414, 13.38], [8.601, 0.463, 18.631], [1.854, 1.367, 15.754], [1.705, 8.613, 16.117], [6.202, 4.315, 13.239], [1.292, 4.423, 16.859], [9.796, 2.708, 15.441]]}, "structure_after_r2SCAN": {"cell_angstrom": [10.5, 10.5, 29.0], "elements": "O O Si O Si Si Si O O O O Si O O O O O O O Si O Si O Si O Si Si O O Si O Si O O O O O Si O O Si O Si Si O O Si O O O O Si Si O O O Si O Si O O O O O O O O Si O Si Si O Hf O O Hf O Hf O O Hf O Hf O O O O O Hf Hf O O Hf O O O O Hf O O Hf O O O O O O O Hf Hf O O O O Hf O Hf O Hf Hf O O Hf Hf Hf O O Hf O O Hf O Hf O O O O Hf O Hf O O O O Be O O Be O O O O Mg O Be O Mg Be Be O Mg Mg Mg Be Mg O O O", "tags": "011100011011011010010101011011011011110001000101111110110001100010011101221111111222212112211211212112111122122121222221122211212222211122112121111111111111111111111111", "positions_angstrom": [[1.367, 3.552, 9.205], [9.621, 3.102, 10.59], [6.844, 4.912, 9.706], [6.339, 2.09, 14.471], [2.68, 0.043, 7.41], [1.785, 3.06, 7.709], [7.221, 2.867, 6.094], [2.404, 7.597, 12.85], [0.779, 1.236, 10.176], [1.906, 1.447, 7.642], [3.461, 8.961, 15.017], [3.372, 6.927, 11.768], [5.672, 4.278, 8.797], [6.667, 9.032, 14.232], [4.655, 6.567, 12.828], [3.459, 10.0, 8.756], [0.456, 0.894, 16.305], [0.466, 3.497, 6.784], [2.461, 7.602, 8.736], [9.532, 1.349, 15.558], [6.526, 1.433, 5.693], [10.172, 9.731, 13.562], [8.234, 2.994, 7.446], [6.942, 10.257, 10.679], [9.153, 5.465, 6.716], [6.077, 5.902, 12.412], [8.237, 2.615, 11.236], [6.089, 9.77, 6.927], [5.352, 10.518, 10.9], [3.979, 0.744, 11.451], [8.081, 5.749, 9.034], [0.989, 10.255, 10.724], [1.098, 4.823, 14.039], [5.876, 3.805, 6.307], [8.165, 0.983, 16.436], [7.399, 9.065, 11.677], [6.158, 5.891, 10.804], [0.673, 2.797, 10.464], [10.291, 7.312, 8.029], [7.688, 7.738, 7.504], [4.943, 3.433, 7.617], [0.059, 9.992, 12.001], [8.811, 6.591, 7.837], [9.366, 3.856, 6.564], [3.839, 0.305, 6.262], [3.914, 8.153, 10.84], [5.399, 0.698, 6.659], [1.373, 3.302, 11.844], [7.21, 3.603, 10.54], [7.276, 6.774, 13.036], [3.011, 5.634, 10.966], [7.622, 8.366, 13.12], [7.136, 3.41, 13.879], [5.242, 8.067, 8.717], [7.829, 1.082, 10.982], [3.422, 3.655, 13.269], [3.756, 8.474, 9.288], [8.5, 3.417, 5.174], [6.584, 8.789, 8.094], [1.55, 6.848, 15.682], [9.165, 8.464, 13.569], [1.533, 9.385, 7.113], [3.312, 3.668, 7.407], [7.314, 9.8, 9.143], [3.786, 2.109, 10.701], [0.505, 9.265, 9.506], [5.182, 1.82, 7.849], [0.67, 5.491, 15.473], [8.25, 2.935, 12.824], [1.804, 3.513, 13.416], [1.046, 8.33, 8.292], [2.544, 10.269, 11.328], [8.145, 10.025, 22.157], [4.647, 0.96, 23.684], [4.924, 4.423, 20.092], [3.127, 3.224, 19.639], [2.735, 9.675, 17.803], [5.3, 8.965, 15.623], [9.381, 0.51, 14.168], [4.464, 9.82, 19.896], [0.987, 0.315, 18.37], [9.892, 5.893, 21.876], [1.14, 4.774, 22.161], [2.895, 0.637, 21.873], [2.893, 5.884, 21.866], [1.126, 9.792, 20.063], [9.895, 0.642, 21.865], [3.234, 7.05, 17.907], [1.664, 5.752, 18.274], [6.395, 7.36, 23.258], [1.143, 0.959, 23.686], [10.184, 1.74, 18.704], [4.154, 2.223, 14.692], [1.14, 3.401, 23.635], [5.066, 2.732, 18.011], [3.206, 4.454, 18.108], [4.64, 3.402, 23.639], [9.886, 8.123, 19.46], [2.892, 3.358, 21.679], [5.627, 5.533, 17.651], [6.161, 2.558, 19.768], [8.142, 6.213, 23.692], [1.746, 2.188, 14.314], [10.086, 6.379, 18.337], [-0.182, 9.179, 17.848], [1.357, 7.261, 19.737], [9.893, 8.616, 21.678], [6.394, 8.614, 21.674], [6.377, 9.011, 19.453], [9.894, 7.363, 23.263], [4.644, 6.211, 23.68], [7.716, 7.391, 19.239], [9.895, 3.366, 21.678], [7.931, 4.722, 20.074], [2.895, 7.358, 23.254], [2.894, 8.61, 21.67], [9.895, 2.109, 23.259], [6.396, 0.641, 21.867], [6.395, 2.107, 23.263], [6.336, 5.924, 19.474], [8.314, 9.733, 19.925], [8.145, 0.959, 23.685], [1.144, 10.024, 22.156], [2.894, 2.107, 23.263], [3.067, 8.35, 19.493], [3.135, 1.42, 16.213], [8.143, 8.654, 23.631], [4.31, 0.733, 18.066], [4.643, 8.652, 23.628], [8.146, 3.401, 23.633], [4.643, 4.769, 22.16], [6.395, 5.889, 21.869], [8.144, 4.776, 22.163], [8.822, 4.18, 17.581], [6.33, 0.511, 18.712], [4.981, 7.335, 19.871], [1.146, 8.653, 23.629], [4.645, 10.023, 22.157], [4.475, 1.756, 20.246], [9.536, 3.506, 19.377], [1.146, 6.212, 23.687], [9.564, 5.662, 15.709], [6.389, 3.362, 21.682], [2.498, 1.628, 18.693], [9.402, 5.575, 17.281], [5.44, 0.463, 16.158], [4.008, 0.739, 13.101], [8.862, 4.078, 15.919], [1.16, 4.307, 19.817], [7.486, 4.305, 15.165], [4.89, 6.905, 15.664], [8.093, 2.182, 19.786], [3.438, 3.851, 11.251], [5.578, 8.469, 17.575], [6.765, 1.158, 15.734], [1.005, 9.515, 14.396], [5.912, 5.274, 15.685], [4.498, 4.049, 17.309], [4.725, 6.924, 17.296], [4.547, 3.883, 15.741], [3.234, 6.956, 14.542], [2.647, 9.547, 13.312], [8.355, 0.719, 18.518], [1.701, 1.577, 15.705], [1.697, 8.8, 16.11], [6.098, 4.409, 13.07], [1.055, 4.574, 16.745], [9.595, 2.898, 15.286]]}, "run_times": ["melt and quench of 2 cells with the learned potential PET-MAD, 64 runs (168 atoms): 2,767 to 6,503 s each on 4 vCPUs (AMD EPYC, Intel Xeon).", "r²SCAN relaxation, 128 runs (168 atoms): 121 to 727 s each on 16 vCPUs (AMD EPYC, Intel Xeon).", "HSE06 single point, 4 runs (168 atoms): 395 to 955 s each on 16 vCPUs (AMD EPYC, Intel Xeon)."]}